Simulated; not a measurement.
{"formula": "Pd3In2Se2", "space_group": "R-3m", "property": "electric field gradients and quadrupole couplings", "method": {"name": "r²SCAN", "program": "dft", "known_error": "In our tests on 74 crystals, 83 quadrupole couplings of various elements lay typically 10% from the measured ones, and within 25% four times in five, though small ones can be far off."}, "notes": ["The gradients are for atoms at rest. Vzz is the tensor's principal value of largest size. A coupling is the size of eQVzz/h, for the isotope's tabulated quadrupole moment Q (Stone, IAEA, INDC(NDS)-0833, 2021). A site's number counts its element's sites in the structure's order.", "Spin–orbit coupling is left out, which can move the gradients at and beside In. In our tests it moved some heavy elements' by next to nothing, and Bi's in Bi₂Se₃ by over half."], "caution": "Some of these results are doubtful; see the notes after them.", "structure": {"cell": {"a": 5.779, "c": 14.405}, "sites": [["Pd", "9d", 0.5, 0, 0.5], ["In", "3a", 0, 0, 0], ["In", "3b", 0, 0, 0.5], ["Se", "6c", 0, 0, 0.2916]], "relaxed_in": "r²SCAN", "starting_structure": "a guess, made by putting other elements into another crystal's structure, and relaxing or resizing it with learned potentials"}, "values": {"sites": {"Pd": {"Vzz_1e21_V_per_m2": null}, "In1": {"Vzz_1e21_V_per_m2": -20.0, "asymmetry": 0.0, "Vzz_axis": "along c", "isotope": "115In", "quadrupole_coupling_size_MHz": 374, "highest_NQR_line_MHz": 62.3}, "In2": {"Vzz_1e21_V_per_m2": 16.2, "asymmetry": 0.0, "Vzz_axis": "along c (towards a neighbouring Se)", "isotope": "115In", "quadrupole_coupling_size_MHz": 302, "highest_NQR_line_MHz": 50.3}, "Se": {"Vzz_1e21_V_per_m2": 1.17, "asymmetry": 0.0}}}, "ground_state": {"method": "r²SCAN", "program": "dft", "energy_above_hull_meV_per_atom": 69, "magnetic_order": "none"}, "notes_on_the_results": {"notes": ["In 10²¹ V/m², Vzz comes out as −2.33 (asymmetry 0.36) at Pd. That isn't given as a value, since it's what is left of large parts that cancel, on which our codes have disagreed.", "By Löwdin's projections, In1's p orbital along the axis of Vzz holds 0.77 electrons, and the two across it 0.47 each on average; In2's p orbital along the axis of Vzz holds 0.41 electrons, and the two across it 0.63 each on average. These counts move charge from anions to cations, so they compare only between sites with like neighbours, and to about 0.03 electron. In our tests such counts followed large changes of a gradient, but not always those of about 10%.", "At Se, a coarser mesh of k-points may change the gradient by up to a quarter, or by 0.04 × 10²¹ V/m² where it is small."]}, "run_times": {"this_property": ["r²SCAN single point with electric field gradients (7 atoms, 14×14×14 k-mesh): 12 s on 16 vCPUs (AMD EPYC).", "r²SCAN single point with electric field gradients (7 atoms, 11×11×11 k-mesh): 22 s on 4 vCPUs (AMD EPYC).", "r²SCAN single point (7 atoms, 9×9×9 k-mesh): 23 s on 4 vCPUs (AMD EPYC).", "Together these used 6.2 vCPU-minutes."]}}